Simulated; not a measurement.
{"formula": "Zn", "space_group": "P6_3/mmc", "property": "sound speeds, the Debye temperature, and rough estimates of the thermal conductivity", "method": {"name": "Christoffel's equation for sound, starting from the crystal as relaxed in vdW-DF-cx", "program": "VASP 6.6.1", "run_in": "vdW-DF-cx", "by_quantity": ["Debye temperature, longitudinal speed of sound, transverse speed of sound: vdW-DF-cx, from the elastic constants"], "in_general": "The elastic constants, from strained cells in the ground state's own method, give the speeds and the Debye temperature. Cahill's model gives the conductivity of a glass, and Slack's formula a rough one for the crystal, with no scattering calculated and the anharmonicity guessed from Poisson's ratio. In our test on 51 measured crystals, with r²SCAN's elastic constants, Slack's was typically off by a factor of 2.6, either way. The ground state's own program gives the stresses. Our own scripts fit the elastic constants to them, and apply the published formulas."}, "values": {"longitudinal_sound_speed_of_a_polycrystal_in_km/s": 4.27, "shear_sound_speed_of_a_polycrystal_in_km/s": 2.43, "Debye_mean_of_the_sound_speeds_in_km/s": 2.61, "highest_sound_speed_in_any_direction_in_km/s": 5.14, "lowest_sound_speed_in_any_direction_in_km/s": 1.96, "acoustic_impedance_of_a_polycrystal_in_MRayl": 32.1, "Debye_temperature_from_the_elastic_constants_in_K": 319, "least_lattice_thermal_conductivity_at_300_K_by_Cahill's_model_in_W/(m_K)": 0.79, "lattice_thermal_conductivity_at_300_K_by_Slack's_formula_in_W/(m_K)": null}, "structure": {"cell": {"a": 2.603, "c": 4.92}, "sites": [["Zn", "2c", "1/3", "2/3", 0.25]], "relaxed_in": "vdW-DF-cx", "starting_structure": "a measured one from the Crystallography Open Database"}, "notes_on_the_results": {"notes": ["Sound, from the elastic constants by VASP's vdW-DF-cx: in a polycrystal 4.27 km/s lengthwise and 2.43 in shear, from a bulk modulus of 77.7 GPa, a shear modulus of 44.4 GPa and a density of 7.52 g/cm³. Its acoustic impedance is 32.1 MRayl.", "The three waves' speeds in km/s are 5.14, 3.11 and 2.21 along a; 3.05, 2.21 and 2.21 along c. Over all directions they range from 1.96 to 5.14.", "Debye temperature: 319 K, from a mean speed of 2.61 km/s, which is over the single crystal's directions and weights the slowest waves most.", "Cahill's model gives 0.79 W/(m K) at 300 K for the conductivity that its lattice would have as a glass, which is roughly the least that it could have.", "In vdW-DF-cx it is a metal, whose electrons carry and scatter heat, so Slack's estimate is left out."]}, "run_times": {"this_calculation": ["The learned potential PET-OMat, finite-difference Hessian to precondition DFT's relaxation, 4 runs (2 atoms): 1 to 9 s each on 4 vCPUs (AMD EPYC), summing to 19 s.", "VASP, vdW-DF-cx relaxation in a fixed cell for the elastic constants, 4 runs (2 atoms, 16,337 k-points): from 30 s (1 step) to 5.7 min (2 steps) on 16 vCPUs, summing to 10 min.", "Together these used 2.8 vCPU-hours."]}}